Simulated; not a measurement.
{"material": "amorphous SiO₂/largely crystalline HfO₂ with an oxide layer of 75% Al and 25% Zr", "family": "dipole layers between amorphous silica and largely crystalline hafnia", "design": {"dopant": "Al", "codopant": "Zr", "share": 25}, "added_cations_1e14_per_cm2": {"Al": 5.44, "Zr": 1.81}, "method": "Learned potentials made this structure. NEP89 quenched the two films, and PET-MAD relaxed them, and then, with every mass set to 25 u, melted the middle of the stack at 5000 K, held it at 3200 K for 4.5 ps, cooled it to 1400 K in 9 ps and then to 100 K, and relaxed it. r²SCAN at 500 eV (PAW, Γ point, dipole correction) then relaxed it for up to 12 steps, towards 0.12 eV/Å. Atoms tagged 0 stayed where the potentials put them, and those tagged 2 moved as one body. The undoped stacks' and crystalline oxides' values were calculated beforehand in the DFT code, with the same PAW files. A threshold shift is the vacuum step of a blank, which is the same stack with a layer of HfO₂, less this stack's.", "check_against_measurements": "This method missed its check: for six elements, differences between mean shifts were 0.32 V off, where 0.25 was allowed and predicting no change gives 0.44. That supports a large change's direction, and not its size. The other quantities are unchecked. Measured with Al alone, in other stacks: +40 mV for each 10¹⁴/cm² (Suarez-Segovia et al., IEEE Electron Device Letters), and +0.12 V for 0.56 nm of its oxide (Zheng et al., IEEE Transactions on Electron Devices, 2022). No measured shift was compared for Zr.", "limits": "There is no silicon channel, gate metal or fixed charge, and the layer was put at the interface by hand. The potentials have no explicit long-range electrostatics. PET-MAD's energies favour large dipoles more than r²SCAN's do, so it probably exaggerates differences between layers. The slab's free faces can set its gap. The melt's height is fixed by an assumed volume for each oxide, which the added thickness mostly repeats.", "note": "This is one small glass. Its step scatters from glass to glass by 0.6 to 1.2 V, depending on the layer, so only the mean of many is a prediction. A state's shares are as the DFT code divides it among the atoms, and another division would give other shares.", "zero_of_the_shifts": "The blank only adds HfO₂ to HfO₂, which should shift nothing, yet its vacuum step lies 0.26 ± 0.05 V from that of the stack with no layer, for an unknown cause. So the zero of these shifts is unsure by about that much, and those from the blank were mostly more negative than the measured ones.", "threshold_shift_of_all_cells_V": {"mean": 0.137, "standard_error": 0.077, "cells": 126, "mean_from_the_stack_with_no_layer": 0.397}, "r2SCAN": {"vacuum_step_hafnia_less_silica_eV": -1.147, "slab_gap_eV": 4.039, "highest_filled_state_shares": {"O": 0.95, "Si": 0.0, "Hf": 0.04, "Zr": 0.01, "Al": 0.0}, "lowest_empty_state_shares": {"O": 0.46, "Si": 0.0, "Hf": 0.51, "Zr": 0.03, "Al": 0.01}, "threshold_shift_V": 0.056, "largest_force_left_eV_per_angstrom": 0.492, "dopants": {"Al": {"effective_coordination_number": 4.45, "oxygen_bond_angstrom": 1.819, "share_of_its_oxygens_on_Si": 0.11, "share_of_its_oxygens_on_Hf": 0.95}, "Zr": {"effective_coordination_number": 4.89, "oxygen_bond_angstrom": 2.067, "share_of_its_oxygens_on_Si": 0.11, "share_of_its_oxygens_on_Hf": 0.89}}, "Si_O_Si_bridges": 46, "oxygens_on_one_Si": 5, "O_O_bonds": 0}, "structure_from_the_learned_potentials": {"cell_angstrom": [10.5, 10.5, 29.0], "elements": "O O O Si O O Si Si O O O O O O Si O O Si Si O O O Si O O Si Si Si Si O O O Si Si O O O O O O O O O Si O Si O O O O O O Si Si Si O Si O Si O Si O O Si O Si Si O O O O O O O Hf Hf O O O Hf O O O Hf O Hf Hf O O O O Hf O Hf O O Hf O Hf O Hf O O Hf O Hf O O O O O O Hf O O O O Hf Hf Hf O O O O O Hf O Hf O O O Hf Hf Hf O O Hf O Hf O O O O O O Zr O Al Al Al O O O O O O Al O O Al O Al O O Zr", "tags": "010101000100110001111001111100000010100001110011001100111000000011110011212111122111122221111111211112222122122221112211222111121211211221221121111111111111111111111", "positions_angstrom": [[1.491, 1.993, 8.952], [2.84, 1.659, 13.236], [9.067, 2.102, 5.446], [4.736, 9.017, 11.859], [9.126, 8.83, 7.604], [1.92, 1.659, 17.296], [10.117, 4.784, 8.328], [3.852, 3.66, 6.615], [1.049, 8.034, 7.671], [5.004, 8.418, 10.376], [8.272, 7.332, 5.604], [5.706, 0.946, 8.173], [7.349, 2.191, 9.83], [0.282, 10.16, 9.102], [5.2, 6.271, 7.23], [8.322, 10.027, 5.409], [3.523, 3.583, 8.176], [0.641, 0.986, 9.923], [9.479, 3.519, 13.201], [9.221, 4.638, 14.373], [8.852, 9.106, 11.878], [2.605, 4.09, 5.703], [10.39, 8.672, 8.607], [1.577, 0.638, 11.186], [9.707, 6.691, 12.497], [8.348, 2.11, 11.099], [7.523, 9.928, 11.546], [0.918, 4.797, 11.122], [1.323, 4.971, 6.078], [8.034, 4.657, 5.8], [4.728, 7.453, 6.224], [4.507, 6.543, 8.677], [7.152, 0.854, 8.925], [3.943, 8.838, 6.52], [2.153, 4.14, 10.366], [4.949, 4.838, 6.526], [10.25, 4.878, 9.959], [9.481, 3.463, 7.624], [6.614, 1.457, 5.728], [8.233, 0.871, 7.706], [0.058, 4.29, 5.338], [7.275, 10.069, 9.932], [9.562, 2.094, 13.905], [3.918, 7.892, 9.303], [1.112, 4.947, 7.706], [1.286, 8.006, 6.058], [9.811, 1.713, 10.511], [3.616, 2.128, 10.544], [4.82, 10.1, 6.093], [6.773, 6.34, 7.491], [8.396, 3.456, 11.983], [10.07, 7.808, 9.962], [9.26, 3.594, 6.007], [5.319, 1.043, 6.583], [2.738, 2.951, 9.443], [2.547, 7.672, 10.118], [3.018, 1.158, 11.737], [9.29, 6.03, 7.689], [9.034, 8.709, 5.98], [0.013, 8.662, 5.33], [8.076, 6.075, 6.607], [2.578, 8.879, 5.67], [1.52, 6.485, 5.581], [8.101, 0.973, 6.083], [6.273, 9.265, 12.424], [2.236, 7.56, 11.689], [9.974, 7.989, 11.595], [0.981, 8.497, 12.104], [3.565, 8.89, 8.099], [4.25, 2.17, 6.187], [4.068, 10.439, 11.742], [7.757, 0.936, 12.076], [6.93, 5.431, 22.963], [2.491, 0.96, 19.64], [4.218, 5.668, 23.063], [5.758, 8.697, 18.916], [7.004, 4.047, 19.698], [5.024, 3.916, 15.627], [5.998, 6.093, 18.155], [4.335, 1.766, 23.103], [8.242, 0.317, 23.105], [6.168, 8.666, 16.938], [4.353, 10.109, 18.525], [8.94, 9.544, 19.135], [0.475, 10.008, 19.54], [7.0, 7.359, 22.277], [1.436, 3.624, 21.494], [5.297, 7.381, 23.496], [0.016, 3.548, 23.082], [8.025, 6.116, 16.651], [6.992, 10.353, 19.412], [0.224, 6.116, 14.188], [2.398, 8.549, 17.066], [0.673, 1.533, 18.818], [8.22, 1.596, 20.693], [2.75, 5.346, 17.595], [9.593, 9.139, 22.898], [7.666, 7.89, 19.055], [4.214, 5.339, 19.144], [0.844, 3.487, 19.232], [7.766, 2.348, 18.577], [8.059, 8.117, 23.67], [8.345, 6.241, 21.132], [9.208, 5.168, 22.657], [5.726, 2.015, 21.67], [3.888, 1.561, 18.182], [2.749, 2.175, 22.021], [4.929, 5.455, 21.248], [9.257, 1.008, 18.211], [2.364, 5.081, 22.5], [3.013, 0.057, 23.262], [8.518, 9.072, 21.188], [6.42, 3.937, 21.515], [9.813, 6.52, 18.543], [3.226, 9.396, 20.999], [8.82, 4.076, 18.107], [10.292, 6.828, 23.143], [4.208, 8.995, 22.733], [3.322, 4.881, 15.717], [6.46, 9.459, 15.076], [4.666, 3.716, 23.578], [5.526, 0.076, 23.223], [8.053, 3.355, 22.561], [4.104, 7.531, 19.235], [1.445, 7.318, 19.705], [7.942, 5.836, 18.987], [9.593, 8.845, 17.283], [9.42, 1.86, 22.44], [6.519, 1.203, 14.81], [0.241, 0.411, 23.05], [4.488, 9.441, 14.706], [2.255, 1.536, 15.167], [6.862, 0.175, 21.597], [1.018, 5.419, 18.766], [10.499, 5.489, 16.325], [2.912, 7.409, 22.959], [1.722, 0.279, 21.529], [2.486, 5.112, 20.166], [1.328, 6.886, 21.751], [5.833, 8.83, 21.33], [0.362, 1.834, 20.979], [0.087, 5.211, 21.083], [0.87, 8.855, 21.866], [4.259, 3.366, 18.977], [1.018, 10.425, 15.256], [2.528, 8.925, 19.058], [0.365, 4.068, 12.488], [6.324, 6.87, 16.355], [10.082, 9.513, 15.652], [5.657, 2.296, 15.896], [8.551, 10.258, 15.181], [2.01, 3.514, 15.187], [4.544, 6.675, 15.855], [6.057, 1.938, 17.641], [6.856, 7.618, 14.78], [3.603, 7.971, 12.532], [8.916, 4.446, 16.292], [4.06, 1.458, 16.095], [10.183, 7.763, 15.148], [9.622, 7.075, 16.825], [2.202, 6.391, 14.634], [8.269, 1.496, 14.945], [1.668, 6.049, 11.916], [8.12, 2.817, 16.14], [3.232, 8.103, 15.376]]}, "structure_after_r2SCAN": {"cell_angstrom": [10.5, 10.5, 29.0], "elements": "O O O Si O O Si Si O O O O O O Si O O Si Si O O O Si O O Si Si Si Si O O O Si Si O O O O O O O O O Si O Si O O O O O O Si Si Si O Si O Si O Si O O Si O Si Si O O O O O O O Hf Hf O O O Hf O O O Hf O Hf Hf O O O O Hf O Hf O O Hf O Hf O Hf O O Hf O Hf O O O O O O Hf O O O O Hf Hf Hf O O O O O Hf O Hf O O O Hf Hf Hf O O Hf O Hf O O O O O O Zr O Al Al Al O O O O O O Al O O Al O Al O O Zr", "tags": "010101000100110001111001111100000010100001110011001100111000000011110011212111122111122221111111211112222122122221112211222111121211211221221121111111111111111111111", "positions_angstrom": [[1.491, 1.993, 8.952], [2.89, 1.814, 13.069], [9.067, 2.102, 5.446], [4.688, 9.034, 12.145], [9.126, 8.83, 7.604], [1.734, 1.892, 16.926], [10.117, 4.784, 8.328], [3.852, 3.66, 6.615], [1.049, 8.034, 7.671], [4.895, 8.36, 10.575], [8.272, 7.332, 5.604], [5.706, 0.946, 8.173], [7.344, 2.199, 9.802], [0.263, 10.149, 9.131], [5.2, 6.271, 7.23], [8.322, 10.027, 5.409], [3.523, 3.583, 8.176], [0.652, 0.984, 9.918], [9.444, 3.508, 13.119], [9.161, 4.631, 14.258], [8.882, 9.093, 11.799], [2.605, 4.09, 5.703], [10.39, 8.672, 8.607], [1.608, 0.634, 11.158], [9.621, 6.585, 12.352], [8.358, 2.111, 11.047], [7.567, 9.912, 11.449], [0.902, 4.748, 11.071], [1.323, 4.971, 6.078], [8.034, 4.657, 5.8], [4.728, 7.453, 6.224], [4.507, 6.543, 8.677], [7.152, 0.854, 8.925], [3.943, 8.838, 6.52], [2.164, 4.107, 10.364], [4.949, 4.838, 6.526], [10.227, 4.836, 9.944], [9.481, 3.463, 7.624], [6.614, 1.457, 5.728], [8.233, 0.871, 7.706], [0.058, 4.29, 5.338], [7.289, 10.036, 9.857], [9.581, 2.094, 13.832], [3.938, 7.904, 9.355], [1.112, 4.947, 7.706], [1.286, 8.006, 6.058], [9.834, 1.75, 10.484], [3.675, 2.101, 10.437], [4.82, 10.1, 6.093], [6.773, 6.34, 7.491], [8.341, 3.452, 11.935], [10.032, 7.74, 9.889], [9.26, 3.594, 6.007], [5.319, 1.043, 6.583], [2.746, 2.938, 9.417], [2.488, 7.61, 10.035], [3.079, 1.16, 11.636], [9.29, 6.03, 7.689], [9.034, 8.709, 5.98], [0.013, 8.662, 5.33], [8.076, 6.075, 6.607], [2.578, 8.879, 5.67], [1.52, 6.485, 5.581], [8.101, 0.973, 6.083], [6.385, 9.264, 12.34], [2.145, 7.523, 11.589], [9.914, 7.909, 11.51], [0.892, 8.441, 12.024], [3.565, 8.89, 8.099], [4.25, 2.17, 6.187], [4.098, 10.444, 11.675], [7.808, 0.913, 11.999], [6.822, 5.529, 22.558], [2.338, 1.049, 19.222], [4.11, 5.766, 22.658], [5.625, 8.844, 18.497], [6.833, 4.115, 19.273], [4.851, 3.848, 15.228], [5.885, 6.14, 17.75], [4.226, 1.864, 22.697], [8.134, 0.415, 22.7], [5.892, 8.738, 16.47], [4.254, 10.267, 18.194], [8.849, 9.627, 18.754], [0.37, 10.111, 19.139], [6.891, 7.457, 21.871], [1.328, 3.722, 21.088], [5.188, 7.479, 23.091], [-0.093, 3.647, 22.677], [7.969, 6.111, 16.376], [6.9, 10.481, 18.987], [0.229, 6.043, 14.003], [2.442, 8.694, 16.616], [0.509, 1.661, 18.46], [8.111, 1.692, 20.301], [2.672, 5.429, 17.235], [9.484, 9.237, 22.493], [7.514, 8.0, 18.601], [4.097, 5.444, 18.787], [0.85, 3.59, 18.911], [7.598, 2.395, 18.189], [7.95, 8.215, 23.264], [8.237, 6.339, 20.727], [9.1, 5.266, 22.251], [5.617, 2.113, 21.264], [3.716, 1.682, 17.823], [2.64, 2.273, 21.616], [4.82, 5.554, 20.843], [9.13, 1.064, 17.843], [2.256, 5.179, 22.095], [2.904, 0.156, 22.857], [8.409, 9.17, 20.782], [6.312, 4.035, 21.109], [9.676, 6.657, 18.248], [3.109, 9.496, 20.585], [8.819, 4.136, 17.902], [10.183, 6.926, 22.737], [4.099, 9.093, 22.327], [3.234, 4.929, 15.384], [6.56, 9.415, 14.648], [4.557, 3.814, 23.172], [5.418, 0.174, 22.817], [7.945, 3.454, 22.156], [4.016, 7.643, 18.82], [1.315, 7.453, 19.262], [7.828, 5.924, 18.648], [9.521, 8.91, 16.921], [9.311, 1.958, 22.034], [6.471, 1.209, 14.567], [0.132, 0.509, 22.645], [4.602, 9.302, 13.914], [2.004, 1.682, 14.865], [6.754, 0.274, 21.192], [0.88, 5.52, 18.388], [10.471, 5.546, 16.153], [2.803, 7.507, 22.553], [1.613, 0.377, 21.124], [2.368, 5.33, 19.797], [1.219, 6.984, 21.346], [5.724, 8.928, 20.924], [0.238, 1.93, 20.577], [-0.03, 5.314, 20.677], [0.761, 8.953, 21.46], [4.1, 3.453, 18.662], [0.904, 10.519, 14.899], [2.418, 9.02, 18.645], [0.329, 4.024, 12.416], [6.265, 6.88, 16.038], [10.054, 9.505, 15.293], [5.415, 2.229, 15.516], [8.504, 10.247, 14.848], [1.781, 3.72, 14.812], [4.548, 6.642, 15.411], [5.858, 2.017, 17.261], [6.968, 7.573, 14.523], [3.405, 7.914, 12.528], [8.886, 4.465, 16.11], [3.838, 1.395, 15.723], [10.138, 7.751, 14.859], [9.525, 7.14, 16.519], [2.147, 6.492, 14.451], [8.21, 1.503, 14.788], [1.596, 6.01, 11.87], [8.11, 2.814, 15.996], [3.294, 8.115, 14.972]]}, "run_times": ["melt and quench of 2 cells with the learned potential PET-MAD, 64 runs (165 atoms): 2,112 to 6,407 s each on 4 vCPUs (AMD EPYC, Intel Xeon).", "r²SCAN relaxation, 128 runs (165 atoms): 99 to 1,020 s each on 16 vCPUs (AMD EPYC, Intel Xeon).", "HSE06 single point, 3 runs (165 atoms): 383 to 416 s each on 16 vCPUs (AMD EPYC)."]}